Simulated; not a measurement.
{"formula": "La4BiAs3", "space_group": "Pmmm", "property": "plasma frequency and Fermi velocity", "method": {"name": "r²SCAN+rVV10", "program": "The DFT code and BoltzTraP2 26.3.1", "known_error": "In our tests on 28 metals, its plasma frequencies missed the measured ones by 13% in the median and were mostly too high, most of all in the magnets Fe and FeSn, at 1.7 and 2.6 times the measured."}, "notes": ["BoltzTraP2 interpolated the bands from 2520 irreducible k-points. The sums over the Fermi surface are at 300 K, without spin–orbit coupling. The plasma frequency is Drude's, unscreened. All electrons are taken to have one mean free path λ, which isn't calculated. Correlations that make electrons heavier are left out."], "caution": "Some of these results are doubtful; see the notes after them.", "values": {"plasma_frequency_eV": 0.6, "rms_fermi_velocity_1e5_m_per_s": 3.19, "resistivity_times_mean_free_path_1e-16_ohm_m2": 476, "lowest_plasma_frequency_eV": 0.56, "highest_plasma_frequency_eV": 0.65, "resistivity_times_mean_free_path_along_best_axis_1e-16_ohm_m2": 433, "resistivity_times_mean_free_path_along_worst_axis_1e-16_ohm_m2": 510}, "structure": {"cell": {"a": 4.431, "b": 6.308, "c": 8.914}, "sites": [["La", "1a", 0, 0, 0], ["La", "1c", 0, 0, 0.5], ["La", "2t", 0.5, 0.5, 0.2651], ["Bi", "1e", 0, 0.5, 0], ["As", "1g", 0, 0.5, 0.5], ["As", "2s", 0.5, 0, 0.2529]], "relaxed_in": "r²SCAN+rVV10", "starting_structure": "a calculated one from the Alexandria database"}, "ground_state": {"method": "r²SCAN+rVV10", "program": "dft", "energy_above_hull_meV_per_atom": 37, "magnetic_order": "none"}, "notes_on_the_results": {"notes": ["The plasma frequency is 0.65 eV along b, 0.57 along c and 0.56 along a, with a root mean square of 0.60. On their own k-mesh, these sums have 0.042 states per eV and atom at the Fermi level.", "The resistivity times λ is 433 × 10⁻¹⁶ Ω m² along b, 493 along a and 510 along c, with a harmonic mean of 476.", "In this method it has few carriers, whose number rests on a slight overlap of the bands, so these figures are only rough.", "The remaining notes are on the crystal's structure and ground state.", "The ground state's bands, in r²SCAN+rVV10, touch or overlap only slightly, and that functional can close a real gap.", "Spin–orbit coupling takes the ground state's density of states at the Fermi level from 0.04 to 0.07 per eV per atom."]}, "run_times": {"this_property": ["r²SCAN+rVV10 single point with band energies, 10 runs (8 atoms, 200 k-points): from 10 s (bands at 69 k-points) to 42 s (bands at 1,260 k-points) on 16 vCPUs (AMD EPYC), summing to 3.6 min.", "BoltzTraP2, band interpolation and Boltzmann transport, 5 runs (8 atoms, 7 bands): from 3 s (69 irreducible k-points) to 32 s (2,520 irreducible k-points) on 4 vCPUs (AMD EPYC), summing to 49 s.", "Together these used 61 vCPU-minutes."]}}